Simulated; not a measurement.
{"formula": "Ba8InSn2", "space_group": "C2/m", "property": "magnetic moments under pressure", "method": {"name": "r²SCAN, from cells of slightly less and more volume with the shape and atoms relaxed, at 0 K", "program": "dft", "known_error": "In our tests of r²SCAN on three strongly magnetic metals, the net moment's fall with pressure was within 12% of the measured one in two of them, but three times too small in YFe₂, and in 29 crystals whose d ln m/d ln V was 1 or more, another meta-GGA found no magnetic order in half, and typically differed by a factor of two in the rest."}, "notes": ["The values leave out spin–orbit coupling."], "caution": "The crystal's structure or ground state is in some doubt; see the notes after the results.", "structure": {"cell": {"a": 21.767, "b": 5.974, "c": 8.241, "beta": 104.16}, "sites": [["Ba", "4i", 0.0936, 0, 0.4446], ["Ba", "4i", 0.1629, 0, 0.9537], ["Ba", "4i", 0.2931, 0, 0.6923], ["Ba", "4i", 0.4671, 0, 0.2065], ["In", "2a", 0, 0, 0], ["Sn", "4i", 0.307, 0, 0.2802]], "relaxed_in": "r²SCAN", "starting_structure": "a calculated one from the Alexandria database"}, "values": {"log_moment_slope_with_log_volume": 0.41, "hydrostatic_bulk_modulus_GPa": 15.8}, "ground_state": {"method": "r²SCAN", "program": "dft", "energy_above_hull_meV_per_atom": 38, "magnetic_order": "antiferromagnetic"}, "notes_on_the_results": {"notes": ["With 2% less and more volume (steps of 0.02 in ln V), and the shape and atoms relaxed, in the same magnetic order, the pressure changes by +0.33 and −0.31 GPa, which is a bulk modulus of 15.8 GPa. Each 1% of volume changes a by 0.40%, b by 0.21% and c by 0.34%, and the angles too.", "The integral of the spin density's size, which is 0.31 μB per atom, changes by −0.84% when squeezed and by +0.80% when stretched, so d ln m/d ln V is 0.41.", "The remaining notes are on the crystal's structure and ground state.", "DFT often gives a metal weak moments that the real one lacks, so this one's may not be real."]}, "run_times": {"this_property": ["r²SCAN relaxation in a fixed cell, 7 runs (22 atoms, 100 k-points, spin-polarised): from 54 s (1 step) to 4.5 min (5 steps) on 16 vCPUs, summing to 21 min."]}}